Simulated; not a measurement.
{"formula": "TlF", "space_group": "Pbcm", "property": "infrared spectrum", "method": {"name": "r²SCAN+rVV10, from the harmonic vibrations at Γ and the Born charges, with the response to a field in r²SCAN", "program": "dft", "known_error": "In our tests of r²SCAN on 200 measured infrared and Raman lines of 41 crystals, half of the frequencies were within 1.6% and nine in ten within 7%, soft ones worst, but no intensity was compared with a measurement."}, "notes": ["The lines are at their harmonic, transverse frequencies. Stability away from Γ wasn't calculated. Intensities are areas, averaged over directions and for a mole of the formula as it's written. A relative one has the largest as 100, and is null where symmetry forbids the line. Brackets give the direction of the field that is absorbed. Only the main shares of the kinetic energy are given.", "The values leave out spin–orbit coupling.", "The remaining notes are on the crystal's structure and ground state.", "Without spin–orbit coupling, the gap in r²SCAN+rVV10 of a halide of Tl or Pb is typically about 10% too narrow.", "With spin–orbit coupling a gap in r²SCAN+rVV10 is usually too narrow, so it needn't be nearer the real one than the gap without."], "values": {"infrared_active_lines": 7, "strongest_line_cm-1": 222, "its_intensity_km_per_mol": 241, "total_intensity_km_per_mol": 603, "highest_polar_longitudinal_frequency_cm-1": 343, "lines": [{"frequency_cm-1": 41, "symmetry": "B1g", "relative_intensity": null, "raman_active": true, "kinetic_energy": "Tl 97%"}, {"frequency_cm-1": 42, "symmetry": "B2g", "relative_intensity": null, "raman_active": true, "kinetic_energy": "Tl 99%"}, {"frequency_cm-1": 42, "symmetry": "B2u (∥ b)", "relative_intensity": 2, "raman_active": false, "kinetic_energy": "Tl 88%"}, {"frequency_cm-1": 51, "symmetry": "Au", "relative_intensity": null, "raman_active": false, "kinetic_energy": "Tl 96%"}, {"frequency_cm-1": 52, "symmetry": "Ag", "relative_intensity": null, "raman_active": true, "kinetic_energy": "Tl 94%"}, {"frequency_cm-1": 62, "symmetry": "B1g", "relative_intensity": null, "raman_active": true, "kinetic_energy": "Tl 96%"}, {"frequency_cm-1": 67, "symmetry": "B3g", "relative_intensity": null, "raman_active": true, "kinetic_energy": "Tl 100%"}, {"frequency_cm-1": 76, "symmetry": "B3u (∥ a)", "relative_intensity": 0, "raman_active": false, "kinetic_energy": "Tl 99%"}, {"frequency_cm-1": 96, "symmetry": "B1u (∥ c)", "relative_intensity": 77, "raman_active": false, "kinetic_energy": "F 91%"}, {"frequency_cm-1": 98, "symmetry": "Ag", "relative_intensity": null, "raman_active": true, "kinetic_energy": "Tl 92%"}, {"frequency_cm-1": 124, "symmetry": "Au", "relative_intensity": null, "raman_active": false, "kinetic_energy": "F 96%"}, {"frequency_cm-1": 131, "symmetry": "B2u (∥ b)", "relative_intensity": 65, "raman_active": false, "kinetic_energy": "F 85%, Tl 15%"}, {"frequency_cm-1": 134, "symmetry": "Ag", "relative_intensity": null, "raman_active": true, "kinetic_energy": "F 87%"}, {"frequency_cm-1": 141, "symmetry": "B2g", "relative_intensity": null, "raman_active": true, "kinetic_energy": "F 99%"}, {"frequency_cm-1": 164, "symmetry": "B1g", "relative_intensity": null, "raman_active": true, "kinetic_energy": "F 97%"}, {"frequency_cm-1": 176, "symmetry": "B3u (∥ a)", "relative_intensity": 0, "raman_active": false, "kinetic_energy": "F 99%"}, {"frequency_cm-1": 176, "symmetry": "B3g", "relative_intensity": null, "raman_active": true, "kinetic_energy": "F 100%"}, {"frequency_cm-1": 205, "symmetry": "B2u (∥ b)", "relative_intensity": 6, "raman_active": false, "kinetic_energy": "F 95%"}, {"frequency_cm-1": 214, "symmetry": "B1g", "relative_intensity": null, "raman_active": true, "kinetic_energy": "F 96%"}, {"frequency_cm-1": 219, "symmetry": "Ag", "relative_intensity": null, "raman_active": true, "kinetic_energy": "F 99%"}, {"frequency_cm-1": 222, "symmetry": "B3u (∥ a)", "relative_intensity": 100, "raman_active": false, "kinetic_energy": "F 91%"}]}, "structure": {"cell": {"a": 6.051, "b": 5.384, "c": 5.022}, "sites": [["Tl", "4d", 0.2384, 0.0132, 0.25], ["F", "4d", 0.3637, 0.5689, 0.25]], "relaxed_in": "r²SCAN+rVV10", "starting_structure": "a measured one from the Crystallography Open Database"}, "ground_state": {"method": "r²SCAN+rVV10", "program": "dft", "energy_above_hull_meV_per_atom": 0, "magnetic_order": "none"}, "notes_on_the_results": {"notes": ["By symmetry, the optical modes are 4Ag + 4B1g + 2B2g + 2B3g, seen in Raman spectra alone; B1u + 3B2u + 3B3u, seen in infrared spectra alone; and 2Au, seen in neither.", "The Born charges, as means over directions and each element's atoms, are 1.88 for Tl and −1.88 for F.", "The remaining notes are on the crystal's structure and ground state.", "Its volume ends 6% smaller than in the measured structure from which it began. The calculation leaves out thermal and zero-point expansion."]}, "run_times": {"this_property": ["r²SCAN+rVV10 finite-difference Γ-point phonons with their ground state (8 atoms, 54 k-points): 16 s on 16 vCPUs (AMD EPYC).", "r²SCAN DFPT permittivity and Born charges with their ground state (8 atoms, 54 k-points, further k-points of its own for the field's response): 27 s on 4 vCPUs (AMD EPYC).", "Together these used 6.1 vCPU-minutes."]}}